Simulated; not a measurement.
{"material": "amorphous Sr₀.₉Si₀.₁O₀.₉₄N₀.₁ on monolayer WS₂", "family": "amorphous insulators on monolayer channels", "design": {"channel": "WS2", "host": "Sr", "guest": "Si", "share": 0.1, "nitrogen": 0.1}, "what": "one periodic stack of amorphous Sr₀.₉Si₀.₁O₀.₉₄N₀.₁ and monolayer WS₂, with two interfaces", "formula": "Sr49W12H8N6O56S24Si6", "method": "A stack is periodic, with one perfect trigonal prismatic sheet of 12 formula units between the two faces of a film of the insulator. The film was melted and quenched alone by the learned potential PET-MAD, with every mass set to 25 u, and four hydrogens on each face, which extra anions balance (two H₂O in an oxide). Restraints kept it within 21 Å, the anions apart, and each hydrogen on an anion near its face. That potential, with D3's dispersion, laid the sheet on the film and set the stack's height. Then r²SCAN+rVV10 relaxed its atoms for up to about eight steps at Γ, and r²SCAN at one other k-point lined up the sheet and the film's middle by the potentials at their atoms. The insulator's edges are medians over 5 cells of the glass alone, which PET-MAD quenched and r²SCAN relaxed. They are from PBE0 with 1/ε∞ of exact exchange, in one snapshot of PET-MAD's zero-point and 300 K vibrations. The sheet is cut from the 2H crystal, as r²SCAN+rVV10 relaxes that. Its edges are the free sheet's in HSE06, each moved as spin–orbit coupling moves r²SCAN's. The code is our DFT code, but for the crystal, the spin–orbit shifts and the glass's ε∞, which are VASP's.", "check_against_measurements": {"summary": "This method failed its check, against 20 barriers for holes by photoemission on MoS₂ and WS₂ of one or more layers. A change of insulator was 1.31 eV off (root mean square), where 0.5 was allowed and predicting no change gives 1.28. The values were 1.0 eV off, and the worst, one each of TiO₂ and ZnO, 2.5 eV. Three changes of channel on silica were 0.95 eV off, against 0.57. Six conduction edges by internal photoemission were from 0.4 eV too low to 1.4 eV too high. These figures are from before hydrogen was tethered to the anions in the melt. The channel's gap, which the barrier for electrons subtracts, is unchecked, as are the density, the permittivity and the bonds.", "properties": {}}, "caveats": ["The barriers rest on the dipoles of the film's faces, which the potential and the assumed amount of hydrogen set, and the standard errors leave that out. The potential feels no long-range field, and nothing keeps a film unpolarised. So a stack's barriers are for the film's middle, between faces whose own can differ by 2 eV. An insulator that is grown on a sheet may meet it quite differently, and its screening of the sheet's gap isn't included.", "A stack has a gap if r²SCAN gives it over 0.3 eV at its one k-point. The others are averaged in, and the mean is unsound if they are the majority.", "By our own rule, a cell is partly crystallised if its cations' strongest Bragg peak is over half a perfect crystal's. Glassy ones have 0.15 to 0.4 of it, and some lie between.", "The hybrid's gaps of these glasses can miss those of real films by about 2 eV either way. Silica's is 9.9 eV against a measured 8.9 (Afanas'ev and Stesmans, 2000).", "The quick quench leaves defects in some films, such as molecules of water, or silicon with under four anions."], "this_stack": {"electron_barrier_ev": null, "hole_barrier_ev": null, "r2scan_gap_at_one_k_point_ev": 0.015}, "mean_of_all_stacks": {"electron_barrier_ev": null, "hole_barrier_ev": null, "percent_with_a_gap": 12.5}, "partly_crystallised": false, "strongest_bragg_peak_of_the_cations": 0.452, "closest_pair_across_without_hydrogen": {"atoms": "S–O", "angstrom": 2.88}, "hydrogens_on_no_anion": 0, "oxygens_with_two_or_more_hydrogens": 0, "silicons_with_under_four_anions": 0, "quench_ps": 15.0, "structure_from_learned_potential": {"lattice_angstrom": [[10.97, 0.0, 0.0], [-5.485, 9.5, 0.0], [0.0, 0.0, 27.139]], "sites_fractional": [["W", 0.1929, 0.6784, 0.0553], ["S", 0.8599, 0.346, 0.0005], ["S", 0.8612, 0.3459, 0.1137], ["W", 0.3601, 0.0119, 0.0569], ["S", 0.026, 0.679, 0.9982], ["S", 0.029, 0.6798, 0.1141], ["W", 0.1944, 0.1796, 0.057], ["S", 0.8604, 0.8459, 0.9991], ["S", 0.8607, 0.8459, 0.1144], ["W", 0.3613, 0.512, 0.0561], ["S", 0.0279, 0.1788, 0.999], ["S", 0.0279, 0.1809, 0.1138], ["W", 0.5286, 0.8451, 0.056], ["S", 0.1945, 0.5118, 0.9981], ["S", 0.1953, 0.5139, 0.1134], ["W", 0.5275, 0.3468, 0.0584], ["S", 0.1946, 0.0134, 0.999], ["S", 0.1936, 0.0122, 0.1145], ["W", 0.6938, 0.6793, 0.057], ["S", 0.3619, 0.3436, 0.9996], ["S", 0.3595, 0.3465, 0.1151], ["W", 0.8613, 0.0125, 0.057], ["S", 0.5285, 0.6784, 0.9988], ["S", 0.5263, 0.6787, 0.1141], ["W", 0.6946, 0.1772, 0.058], ["S", 0.3612, 0.8461, 0.9983], ["S", 0.3613, 0.8444, 0.1116], ["W", 0.861, 0.5142, 0.0568], ["S", 0.5305, 0.1806, 0.0022], ["S", 0.5266, 0.178, 0.1153], ["W", 0.0272, 0.8452, 0.0565], ["S", 0.6924, 0.5114, 0.9995], ["S", 0.6948, 0.5141, 0.1153], ["W", 0.0286, 0.3461, 0.0562], ["S", 0.6962, 0.0135, 0.9993], ["S", 0.6939, 0.0099, 0.1147], ["Si", 0.8217, 0.992, 0.5812], ["Sr", 0.5141, 0.5349, 0.4864], ["Sr", 0.9817, 0.4346, 0.3689], ["Sr", 0.9469, 0.5782, 0.8282], ["N", 0.2736, 0.3973, 0.5328], ["O", 0.5359, 0.3602, 0.2364], ["O", 0.4136, 0.3293, 0.4256], ["Sr", 0.4081, 0.3482, 0.5973], ["O", 0.9253, 0.7163, 0.7406], ["Sr", 0.3703, 0.048, 0.249], ["N", 0.5221, 0.1541, 0.7613], ["Sr", 0.7974, 0.2175, 0.896], ["O", 0.0824, 0.9888, 0.421], ["O", 0.2011, 0.8776, 0.6406], ["O", 0.7592, 0.9928, 0.4237], ["Sr", 0.9792, 0.775, 0.3613], ["Sr", 0.4316, 0.6964, 0.2578], ["O", 0.8102, 0.1188, 0.6055], ["O", 0.8624, 0.9053, 0.6202], ["O", 0.086, 0.3156, 0.4205], ["O", 0.7611, 0.3229, 0.4212], ["O", 0.397, 0.7612, 0.5484], ["O", 0.2582, 0.6229, 0.7015], ["O", 0.8687, 0.5481, 0.3114], ["O", 0.6544, 0.3118, 0.8489], ["Sr", 0.0347, 0.9834, 0.8382], ["Sr", 0.8709, 0.547, 0.4802], ["Sr", 0.6009, 0.5377, 0.8566], ["O", 0.0913, 0.6558, 0.4237], ["O", 0.4226, 0.9965, 0.4201], ["O", 0.1857, 0.6892, 0.7888], ["O", 0.5392, 0.0154, 0.893], ["O", 0.7376, 0.1374, 0.8069], ["Sr", 0.0935, 0.6614, 0.2645], ["Sr", 0.0626, 0.3017, 0.5931], ["Sr", 0.202, 0.5402, 0.4836], ["Sr", 0.1958, 0.2082, 0.4771], ["O", 0.2031, 0.5468, 0.3121], ["Sr", 0.6321, 0.3818, 0.7017], ["Sr", 0.5289, 0.2239, 0.4759], ["Sr", 0.0886, 0.6602, 0.5905], ["Sr", 0.3884, 0.9291, 0.6933], ["O", 0.4515, 0.7799, 0.7653], ["Sr", 0.7706, 0.6552, 0.5915], ["Sr", 0.7527, 0.317, 0.5835], ["O", 0.8754, 0.2183, 0.3128], ["Sr", 0.872, 0.8725, 0.475], ["O", 0.5001, 0.703, 0.8764], ["O", 0.6418, 0.5706, 0.7635], ["Sr", 0.4316, 0.1771, 0.9024], ["O", 0.5247, 0.8556, 0.6356], ["O", 0.5738, 0.1741, 0.6456], ["Sr", 0.1021, 0.3182, 0.2594], ["Sr", 0.9904, 0.2861, 0.7864], ["O", 0.7461, 0.6546, 0.431], ["O", 0.9813, 0.4344, 0.5351], ["O", 0.4502, 0.4253, 0.6823], ["O", 0.5376, 0.8731, 0.3223], ["Sr", 0.0102, 0.9603, 0.698], ["Sr", 0.3051, 0.1033, 0.3687], ["Sr", 0.7427, 0.1254, 0.6888], ["Sr", 0.5436, 0.8993, 0.4734], ["O", 0.2101, 0.8874, 0.3167], ["O", 0.8753, 0.0467, 0.8816], ["Si", 0.7956, 0.717, 0.7706], ["O", 0.524, 0.247, 0.3198], ["Sr", 0.6624, 0.4512, 0.3768], ["O", 0.6408, 0.439, 0.536], ["Si", 0.5186, 0.7686, 0.5859], ["O", 0.5266, 0.6295, 0.598], ["Sr", 0.1167, 0.9928, 0.5845], ["Sr", 0.1934, 0.882, 0.4714], ["O", 0.4208, 0.6585, 0.4288], ["Sr", 0.677, 0.8881, 0.8231], ["O", 0.1674, 0.1863, 0.6367], ["Si", 0.2895, 0.6434, 0.7608], ["O", 0.9897, 0.4397, 0.219], ["N", 0.3611, 0.3505, 0.873], ["Sr", 0.3481, 0.2394, 0.7881], ["O", 0.1038, 0.1399, 0.7646], ["O", 0.9763, 0.3183, 0.6924], ["Sr", 0.211, 0.3472, 0.7023], ["Sr", 0.9578, 0.0876, 0.3674], ["O", 0.8058, 0.3804, 0.7663], ["Sr", 0.7623, 0.982, 0.2567], ["O", 0.7759, 0.846, 0.7444], ["Sr", 0.6407, 0.1015, 0.3637], ["O", 0.6086, 0.0884, 0.2283], ["O", 0.8479, 0.8643, 0.3205], ["O", 0.6334, 0.1174, 0.5201], ["O", 0.859, 0.5282, 0.6359], ["Si", 0.4687, 0.3554, 0.2905], ["Sr", 0.8617, 0.2139, 0.4779], ["Sr", 0.6381, 0.7571, 0.3694], ["O", 0.005, 0.4106, 0.8621], ["O", 0.2943, 0.2594, 0.2981], ["Sr", 0.5399, 0.6703, 0.6972], ["N", 0.8306, 0.7432, 0.8321], ["Sr", 0.3151, 0.7738, 0.3683], ["Sr", 0.2529, 0.5039, 0.8755], ["O", 0.2662, 0.0357, 0.8444], ["Sr", 0.7499, 0.3272, 0.2572], ["N", 0.53, 0.5178, 0.3156], ["Sr", 0.998, 0.5544, 0.7058], ["O", 0.9995, 0.098, 0.2226], ["Sr", 0.4485, 0.0115, 0.5811], ["Sr", 0.3158, 0.4459, 0.3716], ["Si", 0.6708, 0.243, 0.7951], ["O", 0.9425, 0.065, 0.5374], ["O", 0.3148, 0.0896, 0.5277], ["O", 0.303, 0.8106, 0.2204], ["Sr", 0.7241, 0.6361, 0.2525], ["N", 0.9895, 0.7636, 0.5327], ["O", 0.6735, 0.8689, 0.5527], ["Sr", 0.3896, 0.9279, 0.8198], ["O", 0.6382, 0.7644, 0.2188], ["O", 0.2674, 0.4958, 0.7835], ["H", 0.3203, 0.8102, 0.1856], ["H", 0.9892, 0.4343, 0.1837], ["H", 0.6053, 0.0669, 0.1937], ["H", 0.0193, 0.0485, 0.1977], ["H", 0.872, 0.0035, 0.9129], ["H", 0.2684, 0.2734, 0.8885], ["H", 0.5113, 0.949, 0.9197], ["H", 0.524, 0.7283, 0.9105]]}, "structure_after_r2scan": {"lattice_angstrom": [[10.97, 0.0, 0.0], [-5.485, 9.5, 0.0], [0.0, 0.0, 27.139]], "sites_fractional": [["W", 0.266, 0.6857, 0.0572], ["S", 0.9361, 0.353, 0.9994], ["S", 0.9366, 0.3519, 0.1123], ["W", 0.4366, 0.0192, 0.0578], ["S", 0.1027, 0.6869, 0.9983], ["S", 0.1003, 0.6846, 0.1152], ["W", 0.2729, 0.189, 0.057], ["S", 0.9364, 0.8528, 0.9994], ["S", 0.9361, 0.8532, 0.1152], ["W", 0.4399, 0.52, 0.057], ["S", 0.1041, 0.1851, 0.9987], ["S", 0.1048, 0.1874, 0.114], ["W", 0.6079, 0.8517, 0.0574], ["S", 0.2721, 0.5215, 0.9992], ["S", 0.2705, 0.5193, 0.1145], ["W", 0.6028, 0.3581, 0.0578], ["S", 0.269, 0.0178, 0.0004], ["S", 0.2693, 0.0199, 0.1152], ["W", 0.7683, 0.6851, 0.0571], ["S", 0.4377, 0.355, 0.999], ["S", 0.4361, 0.3543, 0.1161], ["W", 0.9347, 0.0195, 0.0571], ["S", 0.6043, 0.6855, 0.9984], ["S", 0.6037, 0.6851, 0.1157], ["W", 0.7691, 0.1827, 0.0568], ["S", 0.4373, 0.8514, 0.0009], ["S", 0.4392, 0.8514, 0.1142], ["W", 0.9367, 0.523, 0.0564], ["S", 0.6032, 0.1894, 0.0006], ["S", 0.6049, 0.1891, 0.1146], ["W", 0.1014, 0.8499, 0.0573], ["S", 0.769, 0.5204, 0.9985], ["S", 0.7713, 0.5212, 0.1158], ["W", 0.1049, 0.3524, 0.056], ["S", 0.7695, 0.0181, 0.9988], ["S", 0.7698, 0.0191, 0.1155], ["Si", 0.7984, 0.9895, 0.5807], ["Sr", 0.4911, 0.5361, 0.4879], ["Sr", 0.9528, 0.4329, 0.3687], ["Sr", 0.9314, 0.5764, 0.826], ["N", 0.2497, 0.3943, 0.5328], ["O", 0.5082, 0.36, 0.2359], ["O", 0.3868, 0.328, 0.4258], ["Sr", 0.3861, 0.3388, 0.5966], ["O", 0.9139, 0.7167, 0.7408], ["Sr", 0.3375, 0.052, 0.2498], ["N", 0.5069, 0.1488, 0.7616], ["Sr", 0.7877, 0.2205, 0.8959], ["O", 0.0553, 0.9869, 0.4211], ["O", 0.1853, 0.8751, 0.6377], ["O", 0.7326, 0.99, 0.4233], ["Sr", 0.9511, 0.7731, 0.3618], ["Sr", 0.4033, 0.695, 0.2585], ["O", 0.7872, 0.1166, 0.6053], ["O", 0.8378, 0.9016, 0.6199], ["O", 0.0584, 0.3136, 0.4204], ["O", 0.7342, 0.3203, 0.4211], ["O", 0.3724, 0.7577, 0.5471], ["O", 0.2421, 0.6216, 0.7013], ["O", 0.8419, 0.5486, 0.3113], ["O", 0.6408, 0.3112, 0.8482], ["Sr", 0.0255, 0.9782, 0.8377], ["Sr", 0.845, 0.5443, 0.4802], ["Sr", 0.5852, 0.5364, 0.8535], ["O", 0.0643, 0.6541, 0.4228], ["O", 0.395, 0.9945, 0.4195], ["O", 0.174, 0.6894, 0.7892], ["O", 0.5318, 0.015, 0.8947], ["O", 0.7255, 0.1372, 0.8077], ["Sr", 0.0682, 0.6633, 0.2645], ["Sr", 0.038, 0.2981, 0.5955], ["Sr", 0.1745, 0.5381, 0.4826], ["Sr", 0.1686, 0.2062, 0.4777], ["O", 0.1752, 0.5477, 0.3117], ["Sr", 0.6138, 0.3773, 0.7013], ["Sr", 0.5026, 0.2217, 0.4761], ["Sr", 0.0663, 0.6558, 0.5902], ["Sr", 0.3674, 0.9235, 0.6937], ["O", 0.4393, 0.7774, 0.7647], ["Sr", 0.7456, 0.6486, 0.5925], ["Sr", 0.7276, 0.3116, 0.5828], ["O", 0.8468, 0.215, 0.3131], ["Sr", 0.8434, 0.8702, 0.4755], ["O", 0.4875, 0.7043, 0.8761], ["O", 0.6295, 0.5707, 0.7621], ["Sr", 0.4291, 0.179, 0.9049], ["O", 0.5028, 0.8498, 0.6344], ["O", 0.5509, 0.169, 0.6455], ["Sr", 0.071, 0.3178, 0.2611], ["Sr", 0.9767, 0.2805, 0.7867], ["O", 0.7216, 0.6536, 0.4308], ["O", 0.9567, 0.4313, 0.5346], ["O", 0.4381, 0.4288, 0.6791], ["O", 0.5103, 0.8681, 0.3225], ["Sr", 0.994, 0.9612, 0.6977], ["Sr", 0.2788, 0.1039, 0.3691], ["Sr", 0.7232, 0.1229, 0.6892], ["Sr", 0.5169, 0.8977, 0.4727], ["O", 0.1824, 0.887, 0.3164], ["O", 0.8752, 0.0575, 0.8784], ["Si", 0.7832, 0.7172, 0.7705], ["O", 0.496, 0.2479, 0.3195], ["Sr", 0.633, 0.4484, 0.3773], ["O", 0.6171, 0.4346, 0.5357], ["Si", 0.4957, 0.7654, 0.5839], ["O", 0.5024, 0.624, 0.5928], ["Sr", 0.0908, 0.9869, 0.5842], ["Sr", 0.1676, 0.8804, 0.471], ["O", 0.3937, 0.6561, 0.4285], ["Sr", 0.6685, 0.8895, 0.8224], ["O", 0.1468, 0.182, 0.6368], ["Si", 0.2763, 0.6428, 0.7604], ["O", 0.9576, 0.4416, 0.2205], ["N", 0.3494, 0.3492, 0.8765], ["Sr", 0.3383, 0.2345, 0.7908], ["O", 0.0959, 0.1382, 0.7649], ["O", 0.9625, 0.3127, 0.6921], ["Sr", 0.2004, 0.3469, 0.7026], ["Sr", 0.9307, 0.0859, 0.3678], ["O", 0.7909, 0.3761, 0.7651], ["Sr", 0.7347, 0.9831, 0.2579], ["O", 0.7635, 0.8463, 0.7441], ["Sr", 0.6117, 0.099, 0.363], ["O", 0.574, 0.085, 0.2312], ["O", 0.8183, 0.8612, 0.3188], ["O", 0.6066, 0.114, 0.5196], ["O", 0.8383, 0.5219, 0.636], ["Si", 0.4406, 0.3563, 0.29], ["Sr", 0.8352, 0.2111, 0.478], ["Sr", 0.6107, 0.7548, 0.3702], ["O", 0.9922, 0.4112, 0.8616], ["O", 0.2659, 0.2569, 0.2969], ["Sr", 0.5282, 0.6729, 0.6963], ["N", 0.8157, 0.7416, 0.8321], ["Sr", 0.2871, 0.7718, 0.3684], ["Sr", 0.2399, 0.5039, 0.8734], ["O", 0.26, 0.0364, 0.8482], ["Sr", 0.7174, 0.3239, 0.2576], ["N", 0.5022, 0.5182, 0.3157], ["Sr", 0.9801, 0.5473, 0.7059], ["O", 0.9661, 0.1075, 0.2179], ["Sr", 0.4216, 0.0057, 0.5814], ["Sr", 0.2892, 0.4453, 0.3721], ["Si", 0.6567, 0.24, 0.7947], ["O", 0.9213, 0.064, 0.5374], ["O", 0.2882, 0.088, 0.5276], ["O", 0.2813, 0.8178, 0.2178], ["Sr", 0.6987, 0.6398, 0.2554], ["N", 0.9631, 0.76, 0.5326], ["O", 0.6512, 0.868, 0.5511], ["Sr", 0.3806, 0.9262, 0.8211], ["O", 0.6102, 0.7667, 0.217], ["O", 0.2527, 0.4938, 0.7829], ["H", 0.2829, 0.8035, 0.1828], ["H", 0.9519, 0.4208, 0.1858], ["H", 0.5354, 0.0118, 0.2065], ["H", 0.9753, 0.0421, 0.1971], ["H", 0.8713, 0.0155, 0.9101], ["H", 0.2546, 0.2691, 0.8899], ["H", 0.5021, 0.9432, 0.9196], ["H", 0.5159, 0.7318, 0.9098]]}, "definitions": "The barrier for holes is the channel's valence edge less the insulator's, and that for electrons is the insulator's conduction edge less the channel's. By our own rule, the glass's valence edge passes over one filled level for every 20 anions, which in oxides usually puts it 0.2 to 0.7 eV under the highest, and with nitrogen can put it further. Its conduction edge passes over up to as many empty levels that are spread over fewer than ten atoms.", "notes_on_the_results": {"why_null": "Most of this design's stacks have no gap, so charge can cross their interfaces and pin the line-up. The mean barriers are left null, as are those of each stack with no gap."}, "run_times": ["r²SCAN and HSE06 on the channel in our DFT code, 2 runs (3 to 12 atoms): 22 to 28 s each on 16 vCPUs (AMD EPYC, Intel Xeon).", "melt, quench and vibrations of the glass with PET-MAD, 6 runs (102 atoms): 2,215 to 2,663 s each on 4 vCPUs (AMD EPYC).", "r²SCAN relaxation of the glass in our DFT code, 5 runs (102 atoms): 178 to 888 s each on 16 vCPUs (AMD EPYC, Intel Xeon).", "levels of the glass in our DFT code, once with HSE06 and twice with dielectric-dependent PBE0, 5 runs (102 atoms): 378 to 586 s each on 16 vCPUs (AMD EPYC, Intel Xeon).", "r²SCAN relaxation of the glass in our DFT code, with no result: 641 s on 16 vCPUs (AMD EPYC).", "melt and quench of the film with PET-MAD, 16 runs (125 atoms): 1,751 to 2,594 s each on 4 vCPUs (AMD EPYC).", "relaxation of the sheet on the film with PET-MAD and D3, 16 runs (161 atoms): 197 to 983 s each on 4 vCPUs (AMD EPYC, Intel Xeon).", "r²SCAN+rVV10 relaxation of the stack in our DFT code, 16 runs (161 atoms): 87 to 239 s each on 16 vCPUs (AMD EPYC, Intel Xeon)."]}